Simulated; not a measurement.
{"formula": "SrAuZnGe2", "space_group": "I-4m2", "property": "electric field gradients and quadrupole couplings", "method": {"name": "r²SCAN", "program": "dft", "known_error": "These runs use's own PAW data, which differ from the ground state's."}, "notes": ["The gradients are for atoms at rest. Vzz is the tensor's principal value of largest size. A coupling is the size of eQVzz/h, for the isotope's tabulated quadrupole moment Q (Stone, IAEA, INDC(NDS)-0833, 2021).", "Spin–orbit coupling is left out, which can move the gradients at and beside Au. In our tests it moved some heavy elements' by next to nothing, and Bi's in Bi₂Se₃ by over half."], "caution": "Some of these results are doubtful; see the notes after them.", "structure": {"cell": {"a": 4.386, "c": 10.762}, "sites": [["Sr", "2a", 0, 0, 0], ["Au", "2c", 0, 0.5, 0.25], ["Zn", "2d", 0, 0.5, 0.75], ["Ge", "4e", 0, 0, 0.3833]], "relaxed_in": "r²SCAN", "starting_structure": "a calculated one from the Alexandria database"}, "values": {"sites": {"Sr": {"Vzz_1e21_V_per_m2": 0.47, "asymmetry": 0.0, "isotope": "87Sr", "quadrupole_coupling_size_MHz": 3.49, "highest_NQR_line_MHz": 0.582}, "Au": {"Vzz_1e21_V_per_m2": -9.36, "asymmetry": 0.0, "Vzz_axis": "along c", "isotope": "197Au", "quadrupole_coupling_size_MHz": 124, "highest_NQR_line_MHz": 61.9}, "Zn": {"Vzz_1e21_V_per_m2": -2.99, "asymmetry": 0.0, "isotope": "67Zn", "quadrupole_coupling_size_MHz": 8.82, "highest_NQR_line_MHz": 2.65}, "Ge": {"Vzz_1e21_V_per_m2": 4.57, "asymmetry": 0.67, "isotope": "73Ge", "quadrupole_coupling_size_MHz": 21.7, "highest_NQR_line_MHz": 3.48}}}, "ground_state": {"method": "r²SCAN", "program": "dft", "energy_above_hull_meV_per_atom": 13, "magnetic_order": "none"}, "notes_on_the_results": {"notes": ["By Löwdin's projections in the DFT code, Au's d orbitals hold 9.63 electrons, and dxy + dx²−y² − (dxz + dyz)/2 − dz² is +0.03, with z along the axis of Vzz. These counts move charge from anions to cations, so they compare only between sites with like neighbours, and to about 0.03 electron. A positive imbalance makes Vzz more positive, but uneven p orbitals, which aren't counted, often outweigh it.", "The gradient at Au is less sure than the known error says. Those of linear gold(I) were 11 to 38% too small, and those of square-planar gold(III) up to 1.9 mm/s off, most of all where the measured one is near zero.", "At Sr, Zn and Ge, a coarser mesh of k-points may change the gradient by up to a quarter, or by 0.04 × 10²¹ V/m² where it is small."]}, "run_times": {"this_property": ["r²SCAN single point with electric field gradients (5 atoms, 4,000 k-points): 1.9 min on 4 vCPUs (Intel Xeon).", "r²SCAN single point with electric field gradients on a coarser k-mesh as a check (5 atoms, 1,944 k-points): 17 s on 4 vCPUs (Intel Xeon).", "r²SCAN single point (5 atoms, 864 k-points): 21 s on 4 vCPUs (AMD EPYC).", "Together these used 10 vCPU-minutes."]}}